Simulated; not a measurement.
{"material": "Tl(0001) on B-ended TaB₂(0001) (aluminium diboride structure)", "family": "metal films on borides", "design": {"metal": "Tl(0001)", "substrate": "TaB2(0001):B"}, "interface": "Tl(0001) on B-ended TaB₂(0001) (aluminium diboride structure)", "metal_structure": "hcp", "model": "A clean film on a clean face, at 0 K. It is strained to a common cell with at least six of its atoms to a layer, and never to a smaller one or a multiple of that, even where the two lattices match, so it usually meets the face at many different sites. The work of adhesion is the work to part them, or twice the metal's surface energy if that is less. The contact angle follows from it by the Young–Dupré equation.", "method": "r²SCAN+rVV10 with PAW at 450 eV, in the DFT code. The learned potential PET-MAD searched for the face's reconstruction and the film's placing, and DFT relaxed the lowest that it found, with the ceramic's lower half held and the film's outer layers rigid. There is no dipole correction. Each material's crystal and surface energy, and an insulator's band edges, were calculated once beforehand, and aren't among this design's timed runs.", "check_against_measurements": {"summary": "The work of adhesion was compared with published wetting, mostly read at second hand (Samsonov 1973, Passerone 2006 and 2007, and others). Nearly all is of liquid drops, whose works were divided by 0.78, the median ratio of the liquids' measured tensions to the calculated surface energies. On 18 pairs, changes were 1.21 J/m² off, against 1.36 for predicting none. All 18 were calculated to wet fully, though 13 were measured at over 90°, perhaps on oxidised faces. Each value is then twice the metal's surface energy, whatever the substrate. With one disputed pair, Cu on TiB₂, the method is no better than predicting no change. The height is unchecked. Those pairs are all on TiB₂, ZrB₂ and HfB₂, so the other borides are unchecked, as are films of Sb, Bi and compounds.", "properties": {"work of adhesion": {"bar": "missed, with an error in a change of 1.21 J/m² where at most 0.45 was allowed, and 55% of signs right where 80% were needed", "least_change_taken_as_resolved": "1.3 J/m²"}}}, "work_of_adhesion_J_per_m2": 0.94, "work_to_part_J_per_m2": 1.37, "work_to_part_before_sides_relax_J_per_m2": 1.5, "work_to_part_by_PET_MAD_J_per_m2": 0.84, "contact_angle_degrees": 0, "metal_surface_energy_J_per_m2": 0.47, "ceramic_surface_energy_mean_of_both_faces_J_per_m2": 2.98, "first_layer_above_highest_ceramic_atom_angstrom": 2.61, "first_layer_to_nearest_ceramic_atom": {"Tl–B": {"least_angstrom": 2.71, "mean_angstrom": 2.76}, "Tl–Ta": {"least_angstrom": 4.09, "mean_angstrom": 4.42}}, "in_the_top_angstrom_of_a_cell_of_the_bare_face": "2 B", "area_angstrom2": 74.2, "film_principal_strains": [0.003, 0.003], "angle_as_laid_between_film_shortest_in_plane_bond_and_face_shortest_repeat_degrees": 19.1, "k_mesh": [3, 3, 1], "structure_relaxed_by_PET_MAD": {"cell_angstrom": [[9.259, 0.0, 0.0], [4.629, 8.018, 0.0], [0.0, 0.0, 30.438]], "elements": ["B", "B", "B", "B", "B", "B", "B", "B", "B", "B", "B", "B", "B", "B", "B", "B", "B", "B", "Ta", "Ta", "Ta", "Ta", "Ta", "Ta", "Ta", "Ta", "Ta", "B", "B", "B", "B", "B", "B", "B", "B", "B", "B", "B", "B", "B", "B", "B", "B", "B", "B", "Ta", "Ta", "Ta", "Ta", "Ta", "Ta", "Ta", "Ta", "Ta", "B", "B", "B", "B", "B", "B", "B", "B", "B", "B", "B", "B", "B", "B", "B", "B", "B", "B", "Ta", "Ta", "Ta", "Ta", "Ta", "Ta", "Ta", "Ta", "Ta", "Tl", "Tl", "Tl", "Tl", "Tl", "Tl", "Tl", "Tl", "Tl", "Tl", "Tl", "Tl", "Tl", "Tl", "Tl", "Tl", "Tl", "Tl", "Tl", "Tl", "Tl", "Tl", "Tl", "Tl", "Tl", "Tl", "Tl", "Tl"], "positions_angstrom": [[4.632, 6.236, 13.652], [1.544, 0.889, 13.651], [3.091, 3.562, 13.654], [7.713, 6.234, 13.655], [4.629, 0.889, 13.652], [6.174, 3.56, 13.658], [10.805, 6.239, 13.659], [7.718, 0.889, 13.652], [9.263, 3.559, 13.656], [6.177, 7.126, 13.659], [3.087, 1.783, 13.651], [4.632, 4.451, 13.656], [9.261, 7.126, 13.65], [6.173, 1.779, 13.655], [7.719, 4.454, 13.652], [12.345, 7.123, 13.654], [9.257, 1.784, 13.657], [10.803, 4.455, 13.652], [-0.003, -0.0, 12.001], [1.543, 2.672, 11.996], [3.087, 5.343, 11.996], [3.086, -0.0, 11.994], [4.629, 2.672, 11.977], [6.17, 5.342, 11.994], [6.171, 0.001, 11.992], [7.711, 2.672, 11.992], [9.256, 5.345, 12.0], [4.629, 6.238, 10.332], [1.541, 0.891, 10.332], [3.084, 3.565, 10.33], [7.715, 6.237, 10.332], [4.628, 0.889, 10.329], [6.173, 3.565, 10.329], [10.801, 6.237, 10.333], [7.716, 0.89, 10.331], [9.258, 3.564, 10.333], [6.172, 7.128, 10.332], [3.084, 1.781, 10.329], [4.629, 4.457, 10.329], [9.258, 7.126, 10.331], [6.173, 1.78, 10.328], [7.716, 4.455, 10.331], [12.345, 7.127, 10.332], [9.258, 1.782, 10.332], [10.8, 4.455, 10.332], [0.0, 0.0, 8.665], [1.543, 2.673, 8.665], [3.086, 5.346, 8.665], [3.086, 0.0, 8.665], [4.629, 2.673, 8.665], [6.172, 5.346, 8.665], [6.172, 0.0, 8.665], [7.716, 2.673, 8.665], [9.259, 5.346, 8.665], [4.628, 6.236, 7.003], [1.542, 0.89, 7.003], [3.085, 3.563, 7.003], [7.715, 6.236, 7.003], [4.628, 0.89, 7.003], [6.172, 3.563, 7.003], [10.801, 6.236, 7.003], [7.715, 0.89, 7.003], [9.258, 3.563, 7.003], [6.173, 7.128, 7.002], [3.087, 1.782, 7.002], [4.63, 4.455, 7.002], [9.26, 7.128, 7.002], [6.173, 1.782, 7.002], [7.716, 4.455, 7.002], [12.346, 7.128, 7.002], [9.26, 1.782, 7.002], [10.803, 4.455, 7.002], [4.629, 8.018, 5.5], [1.543, 2.673, 5.5], [3.086, 5.345, 5.5], [7.715, 8.018, 5.5], [4.629, 2.673, 5.5], [6.172, 5.345, 5.5], [10.802, 8.018, 5.5], [7.715, 2.673, 5.5], [9.259, 5.345, 5.5], [11.85, 8.222, 16.205], [15.166, 9.354, 16.24], [15.797, 12.804, 16.242], [18.467, 10.566, 15.969], [14.494, 5.955, 16.22], [21.782, 11.65, 16.186], [17.815, 7.072, 16.224], [10.532, 6.774, 19.395], [13.836, 7.928, 19.381], [14.504, 11.353, 19.386], [17.155, 9.064, 19.361], [17.801, 12.508, 19.373], [20.448, 10.219, 19.363], [16.482, 5.627, 19.372], [11.848, 8.268, 22.18], [15.155, 9.414, 22.18], [15.816, 12.85, 22.18], [18.462, 10.559, 22.18], [14.494, 5.977, 22.18], [21.768, 11.705, 22.18], [17.8, 7.123, 22.18], [10.526, 6.741, 24.938], [13.832, 7.886, 24.938], [14.494, 11.323, 24.938], [17.139, 9.032, 24.938], [17.8, 12.468, 24.938], [20.446, 10.178, 24.938], [16.478, 5.596, 24.938]]}, "structure_relaxed_by_DFT": {"cell_angstrom": [[9.259, 0.0, 0.0], [4.629, 8.018, 0.0], [0.0, 0.0, 30.438]], "elements": ["B", "B", "B", "B", "B", "B", "B", "B", "B", "B", "B", "B", "B", "B", "B", "B", "B", "B", "Ta", "Ta", "Ta", "Ta", "Ta", "Ta", "Ta", "Ta", "Ta", "B", "B", "B", "B", "B", "B", "B", "B", "B", "B", "B", "B", "B", "B", "B", "B", "B", "B", "Ta", "Ta", "Ta", "Ta", "Ta", "Ta", "Ta", "Ta", "Ta", "B", "B", "B", "B", "B", "B", "B", "B", "B", "B", "B", "B", "B", "B", "B", "B", "B", "B", "Ta", "Ta", "Ta", "Ta", "Ta", "Ta", "Ta", "Ta", "Ta", "Tl", "Tl", "Tl", "Tl", "Tl", "Tl", "Tl", "Tl", "Tl", "Tl", "Tl", "Tl", "Tl", "Tl", "Tl", "Tl", "Tl", "Tl", "Tl", "Tl", "Tl", "Tl", "Tl", "Tl", "Tl", "Tl", "Tl", "Tl"], "positions_angstrom": [[4.63, 6.234, 13.613], [1.544, 0.89, 13.615], [3.09, 3.561, 13.606], [7.713, 6.237, 13.609], [4.63, 0.892, 13.604], [6.17, 3.561, 13.606], [10.804, 6.238, 13.609], [7.715, 0.892, 13.612], [9.258, 3.56, 13.608], [6.176, 7.125, 13.612], [3.089, 1.783, 13.604], [4.63, 4.45, 13.606], [9.261, 7.127, 13.612], [6.17, 1.782, 13.603], [7.715, 4.454, 13.61], [12.342, 7.125, 13.613], [9.257, 1.786, 13.614], [10.802, 4.454, 13.613], [0.0, 0.0, 11.962], [1.542, 2.67, 11.955], [3.084, 5.343, 11.954], [3.088, -0.002, 11.953], [4.629, 2.671, 11.931], [6.17, 5.347, 11.952], [6.176, -0.0, 11.95], [7.715, 2.676, 11.949], [9.259, 5.346, 11.958], [4.63, 6.238, 10.321], [1.542, 0.89, 10.321], [3.085, 3.564, 10.318], [7.715, 6.236, 10.32], [4.628, 0.889, 10.318], [6.174, 3.564, 10.318], [10.802, 6.236, 10.32], [7.717, 0.889, 10.32], [9.259, 3.563, 10.32], [6.172, 7.127, 10.321], [3.084, 1.781, 10.318], [4.63, 4.456, 10.318], [9.258, 7.126, 10.32], [6.174, 1.78, 10.317], [7.717, 4.455, 10.32], [12.345, 7.127, 10.321], [9.259, 1.781, 10.321], [10.801, 4.455, 10.32], [0.0, 0.0, 8.665], [1.543, 2.673, 8.665], [3.086, 5.346, 8.665], [3.086, 0.0, 8.665], [4.629, 2.673, 8.665], [6.172, 5.346, 8.665], [6.172, 0.0, 8.665], [7.716, 2.673, 8.665], [9.259, 5.346, 8.665], [4.628, 6.236, 7.003], [1.542, 0.89, 7.003], [3.085, 3.563, 7.003], [7.715, 6.236, 7.003], [4.628, 0.89, 7.003], [6.172, 3.563, 7.003], [10.801, 6.236, 7.003], [7.715, 0.89, 7.003], [9.258, 3.563, 7.003], [6.173, 7.128, 7.002], [3.087, 1.782, 7.002], [4.63, 4.455, 7.002], [9.26, 7.128, 7.002], [6.173, 1.782, 7.002], [7.716, 4.455, 7.002], [12.346, 7.128, 7.002], [9.26, 1.782, 7.002], [10.803, 4.455, 7.002], [4.629, 8.018, 5.5], [1.543, 2.673, 5.5], [3.086, 5.345, 5.5], [7.715, 8.018, 5.5], [4.629, 2.673, 5.5], [6.172, 5.345, 5.5], [10.802, 8.018, 5.5], [7.715, 2.673, 5.5], [9.259, 5.345, 5.5], [11.908, 8.262, 16.253], [15.17, 9.374, 16.276], [15.785, 12.874, 16.279], [18.47, 10.561, 16.016], [14.473, 6.022, 16.259], [21.845, 11.73, 16.238], [17.804, 7.061, 16.262], [10.537, 6.753, 19.241], [13.827, 7.894, 19.194], [14.486, 11.317, 19.225], [17.17, 9.039, 19.188], [17.791, 12.458, 19.204], [20.434, 10.206, 19.202], [16.474, 5.609, 19.217], [11.849, 8.28, 21.88], [15.156, 9.425, 21.88], [15.817, 12.862, 21.88], [18.463, 10.571, 21.88], [14.495, 5.989, 21.88], [21.77, 11.716, 21.88], [17.801, 7.134, 21.88], [10.527, 6.752, 24.638], [13.833, 7.898, 24.638], [14.495, 11.334, 24.638], [17.14, 9.043, 24.638], [17.801, 12.48, 24.638], [20.447, 10.189, 24.638], [16.479, 5.607, 24.638]]}, "work_of_adhesion_is_capped": "The calculated work to part is larger than the metal's own work of cohesion, so the work of adhesion is the latter. The work to part is the interface's, and a margin of under about 0.1 J/m² doesn't settle which would break first.", "run_times": ["search of a film's placings with PET-MAD (109 atoms): 41 s on 16 vCPUs (AMD EPYC).", "r²SCAN+rVV10 relaxation of a slab, 5 runs (28 to 109 atoms): 46 to 214 s each on 16 vCPUs (Intel Xeon)."]}